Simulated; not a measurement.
{"formula": "Ca3TaNb2N6", "space_group": "C2/m", "property": "Bader charges", "method": {"name": "r²SCAN, with Bader's analysis of the density", "program": "our DFT code", "known_error": "In our tests on over 100 crystals, our DFT code's and VASP's mean charges of an element differed by 0.01 e in the median, and by about 0.3 e at most, in perchlorates, where our DFT code's match a calculation with all the electrons."}, "notes": ["A Bader charge is not an oxidation state: in a salt it's usually smaller, and in an alloy it also counts how the atoms share the space.", "Our own script averages the atoms' charges, and gives any maximum of the density on a bond between two like atoms of a non-metal or metalloid to those atoms.", "Electrons between the atoms, as in an electride, count as an atom's unless the density has a maximum there.", "The values leave out spin–orbit coupling."], "values": {"mean_charges_e": {"Ca": 1.38, "Ta": 2.39, "Nb": 2.11, "N": -1.79}, "mean_basin_volumes_Å3": {"Ca": 11.1, "Ta": 10.5, "Nb": 11.0, "N": 13.2}}, "structure": {"cell": {"a": 5.494, "b": 9.513, "c": 5.841, "beta": 108.28}, "sites": [["Ca", "2a", 0, 0, 0], ["Ca", "4g", 0, 0.3323, 0], ["Ta", "2d", 0, 0.5, 0.5], ["Nb", "4h", 0, 0.1664, 0.5], ["N", "4i", 0.243, 0, 0.7141], ["N", "8j", 0.2354, 0.3358, 0.7137]], "relaxed_in": "r²SCAN", "starting_structure": "a calculated one from the Alexandria database"}, "ground_state": {"method": "r²SCAN", "program": "our DFT code", "energy_above_hull_meV_per_atom": 28, "magnetic_order": "none"}, "run_times": {"this_property": ["Our DFT code, r²SCAN single point with Bader charges (12 atoms, 648 k-points): 14 s on 16 vCPUs (AMD EPYC)."]}}